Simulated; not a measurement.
{"formula": "Bi2CuO4", "space_group": "P4/ncc", "property": "barrier to an ion's migration", "of": {"ion": "O", "charge": -2, "mechanism": "interstitial", "path": "the easiest"}, "method": {"name": "r²SCAN in a supercell, on paths from nudged elastic bands in the learned potential PET-OMat", "program": "The DFT code, with UPET 0.3.1 and ASE 3.30 for the paths", "known_error": "For insulators' own interstitials we have compared only four barriers with measurements, and plain r²SCAN was 0.2 to 0.4 eV too low for F in three fluorites, and 0.06 for Ag in AgBr; the highest of those barriers is about 1.0 eV; none of those tests was on a magnet."}, "notes": ["The barrier is the least energy, above the lowest form of one isolated interstitial, at which the hops that were found join into an endless path. The energy to make the interstitial, its binding to other defects, and zero-point motion are left out.", "The potential's own figures, the hops' lengths and the size corrections come from structures that the learned potential PET-OMat relaxed and DFT didn't. The potential was trained on PBE, and has no notion of charge.", "Each energy has its own size correction, for the strain between the defect and its periodic copies, which the potential finds in a cell of 224 atoms.", "The search follows a limited number of forms and hops, and can miss a lower path.", "Fixed settings of the search for hops, unless a run says otherwise: BFGS relaxes the defect's forms to 0.015 eV/Å or for 150 steps, whichever comes first. Each hop is first relaxed halfway along, in up to 5 of the roomiest ways past the atoms in between. Only hops that may bear on a barrier, and a few more, get a band, by one of those ways. Another way gets one only if its middle lies below that band's top, so a lower way can be missed. A band starts with 5 to 9 images between its ends, and has springs of 1 eV/Å² and the improved tangent. FIRE moves it to 0.3 eV/Å or for 25 steps, and then, with its top image climbing and looser limits for the others, to 0.04 eV/Å or for 80 steps. A band that passes a resting place is split there. A top image that hasn't settled is then moved on its own, by BFGS. A hop is given up if its ends relax to other places, if over 0.12 eV/Å is left on its top image, or if an atom jumps over 2.2 Å between images. In a larger cell BFGS relaxes each form and saddle to 0.01 eV/Å or for 110 steps, with a saddle kept from moving along its unstable mode, or along its band if none is found. It counts as lost there if its fastest atom's distance to one of its 4 nearest neighbours changes by over 0.3 Å. Any band still running 120 minutes into the search is stopped, and so is any relaxation at 180 minutes.", "Fixed settings of the denser bands in PET-OMat: up to 12 hops that still have no saddle, and may decide the easiest path or the barrier that was asked for, get such bands from two starts, and keep the lower. Those have 7 to 35 images between their ends, whatever number the run has set, and springs of 5 eV/Å². FIRE moves them whole for up to 250 steps, and only then do their top images climb, by BFGS. They are given up 220 minutes into the search, and in this potential the search's other two limits on time are 180 minutes longer than usual.", "Fixed settings of DFT's correction of a hop: it takes up to 10 quasi-Newton steps, which start from the potential's force constants and move no atom over 0.2 Å. They end once the next is predicted to change the energy by under 0.02 eV, or 0.06 after the last that is allowed, and that change is added. A saddle whose first forces reach 0.15 eV/Å (rms) is also tested by a step off it, if any step is left.", "The values leave out spin–orbit coupling.", "The remaining notes are on the crystal's structure and ground state.", "r²SCAN can choose the wrong magnetic order, or give one to a crystal that really has none."], "caution": "Some of these results are doubtful; see the notes after them.", "structure": {"origin_choice": 2, "cell": {"a": 8.497, "c": 5.849}, "sites": [["Bi", "8f", 0.0815, 0.9185, 0.25], ["Cu", "4c", 0.25, 0.25, 0.0772], ["O", "16g", 0.0488, 0.1439, 0.0895]], "relaxed_in": "r²SCAN", "starting_structure": "a measured one from the Crystallography Open Database"}, "values": {"barrier_eV": 1.0, "path_crosses_the_crystal": "along c", "hops_calculated_in_DFT": [{"between": "two like interstitial sites", "length_Å": 2.92, "direction": "along c", "saddle_above_the_lowest_form_eV": 1.0}], "neighbours_of_the_moving_ion": {"at_the_limiting_saddle": "2 Bi at 2.11 Å and 4 O at 2.92 Å", "nearest_other_atom_there": "O at 3.41 Å", "nearest_Bi_there_had_they_not_moved": "2.02 Å"}, "size_correction_in_the_barrier_eV": 0.08, "by_the_learned_potential_alone": {"barrier_eV": 0.89, "energies_along_the_limiting_hop_without_size_correction_eV": [0.0, 0.27, 0.75, 0.8, 0.69, 0.22, 0.0], "limiting_hop_bows_by_Å": 0.0}}, "ground_state": {"method": "r²SCAN", "program": "dft", "energy_above_hull_meV_per_atom": 0, "magnetic_order": "antiferromagnetic"}, "notes_on_the_results": {"notes": ["The supercell has 56 atoms and repeats every 10.3 Å, with the crystal's lattice held. The interstitial is made by adding O²⁻, against a uniform background charge, so no polaron goes with it.", "As the potential relaxes it, without DFT, the interstitial is at (0.25, 0.75, 0.00), with 4 Bi at 2.36 Å and 4 O at 2.79 Å.", "The supercell's net moment is 0.0 μB with the interstitial at rest, and 0.0 at the saddle. Each was started from one pattern of spins, and other states of the spins or orbitals, which weren't searched, could shift the barrier.", "On the potential's interstitial and saddle, r²SCAN found forces of 0.39 eV/Å (rms). Relaxing them in r²SCAN moved atoms by up to 0.17 Å. That took 5 steps for the interstitial and 2 steps for the saddle.", "Of 12 candidate hops, the potential has a finished band for 5. With no correction for the cell's size, it has the limiting hop's top at 0.80 eV. The lowest hop that this calculation left to the potential is one in which 2 atoms move together, by 3.79 and 2.74 Å, with its top at 2.05 eV. Those with no finished band include one in which 2 atoms move, by 4.45 and 3.60 Å, whose roughly relaxed middle lies at 2.05 eV.", "No barrier is given for all three directions, since the search in the learned potential failed to reach the saddle of a hop that may decide the barrier.", "To the potential this lattice is squeezed, with a mean pressure of 1.3 GPa, which can shift its own values. PET-OMat takes no spins as input, and learned mostly from parallel ones.", "In the supercell the potential has 0.80 eV for the saddle that limits its own easiest path, and on the same structures, with no atom moved, a second potential, MACE-MPA-0, has 0.75 eV.", "The remaining notes are on the crystal's structure and ground state.", "Without a U, the gap in r²SCAN of a compound with moments on an open d shell can be several times too narrow."]}, "run_times": {"this_property": ["The learned potential PET-OMat, relaxations and nudged elastic bands for an interstitial's hops, then single points of the smaller cell in MACE-MPA-0 (57 atoms, at least 5 paths, minima and saddles relaxed again with 225 atoms): 18 min on 16 vCPUs (Intel Xeon).", "The learned potential PET-OMat, finite-difference Hessian to precondition DFT's steps, 2 runs (57 atoms): 40 to 42 s each on 4 vCPUs (AMD EPYC).", "r²SCAN single point, 10 runs (57 atoms, 1 k-point, spin-polarised, charged cell): 34 to 67 s each on 4 vCPUs, summing to 9.2 min.", "Together these used 5.6 vCPU-hours."]}}